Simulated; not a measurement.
{"formula": "PdS2O7", "space_group": "P2_1/c", "property": "vacancy", "of": {"defect": "S vacancy", "site": ["S", "4e", 0.2795, 0.6885, 0.5836], "charge": 0}, "method": {"name": "r²SCAN supercell, relaxed in a fixed cell", "program": "dft", "known_error": "In 25 pure metals the vacancy's energy was 0.3 eV from the measured one on average and up to 1.1 eV off, and five vacancies other than O's in compounds with a gap were 0.2 to 1.1 eV too low; no alloy or metallic compound was checked, and of magnetic compounds only two oxides, whose O vacancies were 0.3 and 0.9 eV too high."}, "notes": ["It is in an antiferromagnetic supercell of 120 atoms that repeats every 9.6 Å.", "In the compound the chemical potential of S is at most its element's, and wherever it is lower, the vacancy costs less by as much.", "Only the neutral defect was calculated, though in a crystal with a gap a charged one may cost less.", "An element's sites are numbered in the order in which the structure lists them.", "The remaining notes are on the crystal's structure and ground state.", "r²SCAN can choose the wrong magnetic order, or give one to a crystal that really has none."], "caution": "The crystal's structure or ground state is in some doubt; see the notes after the results.", "structure": {"cell": {"a": 5.075, "b": 12.904, "c": 9.429, "beta": 121.2}, "sites": [["Pd", "4e", 0.1268, 0.1505, 0.3309], ["S", "4e", 0.2795, 0.6885, 0.5836], ["S", "4e", 0.3704, 0.0226, 0.6953], ["O", "4e", 0.0061, 0.1818, 0.0747], ["O", "4e", 0.1948, 0.5167, 0.2664], ["O", "4e", 0.22, 0.1091, 0.5829], ["O", "4e", 0.2516, 0.7484, 0.7057], ["O", "4e", 0.3167, 0.5676, 0.6465], ["O", "4e", 0.4461, 0.2112, 0.922], ["O", "4e", 0.4808, 0.5566, 0.1303]], "relaxed_in": "r²SCAN", "starting_structure": "a calculated one from the Materials Project"}, "values": {"formation_energy_with_its_atom_put_in_its_element_eV": 7.56, "the_same_with_no_atom_moved_eV": 12.42, "element_as": "orthorhombic S₈ (space group Fddd)", "change_of_net_moment_muB": 0.0}, "ground_state": {"method": "r²SCAN", "program": "dft", "energy_above_hull_meV_per_atom": 0, "magnetic_order": "antiferromagnetic"}, "notes_on_the_results": {"notes": ["Of the sites that DFT relaxed, the cheapest is S1.", "Relaxing moves the nearest atoms: 4 O by between 0.94 Å inwards and 0.36 Å outwards. That counts only the distance from the site, and the whole move is up to 1.53 Å. The distances that shorten by 0.4 Å or more, to under 3.6 Å, are 2 O–O from 2.44 to 1.31 Å, 1 O–Pd from 3.43 to 2.96 Å, 1 O–Pd from 4.39 to 3.09 Å, 1 O–S from 3.93 to 3.26 Å, 1 O–O from 4.04 to 3.00 Å, 1 O–O from 4.37 to 3.05 Å and 1 more, which may include new bonds.", "The crystal's gap in r²SCAN is 1.99 eV, and the vacancy leaves 3.0 electrons in it, about 0.4 eV above the valence band, and 3.0 empty states in it, about 1.0 eV above the valence band. Further empty levels lie down to about 0.1 eV under the conduction band, and further filled levels lie up to about 0.3 eV above the valence band.", "A learned potential (PET-OMat) gave DFT its first guesses. It also pushed the atoms around this vacancy to look for other minima, and the lowest that it reached in that way led DFT to a higher form. 20 further starting structures for DFT had a new bond or two between the vacancy's anions, or one anion moved into the empty site. One of the second kind gave the lowest form. Also relaxed: S1 from a starting structure with an anion in the empty site, 0.03 eV higher (its largest move is O's 1.90 Å, its shortest new contact is O–O at 1.30 Å and its highest filled level lies about 0.6 eV above the valence band); S1 from a pushed guess, 0.05 eV higher (its largest move is O's 1.59 Å, its shortest new contact is O–O at 1.31 Å and its highest filled level lies about 0.7 eV above the valence band); S2 from a starting structure with an anion in the empty site, 0.10 eV higher (its largest move is O's 1.54 Å, its shortest new contact is O–O at 1.32 Å and its highest filled level lies about 0.5 eV above the valence band); S2 from a starting structure with bonded anions, 0.19 eV higher; S2 from a starting structure with an anion in the empty site, 0.28 eV higher; S2 from a pushed guess, 0.31 eV higher; S1 from a starting structure with bonded anions, 0.31 eV higher; S2 from a starting structure with bonded anions, 0.32 eV higher; S2 from a starting structure with an anion in the empty site, 0.35 eV higher; S1 from a starting structure with bonded anions, 0.37 eV higher; S2 from a starting structure with bonded anions, 0.47 eV higher; S2 from a starting structure with bonded anions, 0.49 eV higher; and 10 more.", "The remaining notes are on the crystal's structure and ground state.", "Without a U, the gap in r²SCAN of a compound with moments on an open d shell can be several times too narrow."]}, "run_times": {"this_property": ["The learned potential PET-OMat, relaxations of a supercell with a vacancy (119 atoms, 2 defect positions): 6.2 min on 16 vCPUs (AMD EPYC).", "r²SCAN relaxation in a fixed cell, 26 runs (4 k-points, spin-polarised): from 85 s (119 atoms, 7 steps) to 7.4 min (119 atoms, 25 steps) on 16 vCPUs (AMD EPYC), summing to 97 min.", "r²SCAN single point, 14 runs (spin-polarised): from 17 s (40 atoms, 12 k-points) to 2.9 min (119 atoms, 12 k-points) on 16 vCPUs (AMD EPYC), summing to 22 min.", "Together these used 33 vCPU-hours.", "Its runs, timed or not, include those on the perfect crystal, but not any shared ones behind its element's energy."]}}